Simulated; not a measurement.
{"material": "amorphous Si₇₀Ca₂₄B₆ oxynitride with 16% N", "nominal_atomic_percent": {"B": 2.31, "Ca": 9.22, "N": 9.85, "O": 51.72, "Si": 26.9}, "how_its_cells_were_made": "The learned potential PET-MAD-S 1.6 cooled 6 melts of about 99 atoms (starting temperature 4000 to 4300 K) at 110 to 120 K/ps, with its pressure corrected to DFT's, to 45% of their starting temperature, and then to 300 K in a few ps. VASP, in r²SCAN+rVV10 without spin, then relaxed each glass's atoms and volume at 0 K. Springs kept the hot anions from pairing. So fast a quench leaves more disorder than a real glass has, and the composition may really crystallise or unmix.", "cell": "Number 4 of 6. One cell's values scatter about the glass's.", "atoms_in_the_cell": {"B": 2, "Ca": 9, "N": 10, "O": 51, "Si": 27}, "structure": {"method": "A learned potential's quench, last relaxed in r²SCAN+rVV10 by our DFT code.", "cubic_cell_side_angstrom": 10.952, "positions_angstrom": {"B": [[5.91, 7.9, 5.29], [1.1, 5.05, 3.58]], "Ca": [[3.28, 6.3, 6.55], [9.39, 5.1, 6.04], [10.08, 10.19, 7.48], [4.0, 3.85, 3.24], [8.06, 5.43, 0.74], [8.51, 9.38, 1.41], [6.82, 0.02, 6.37], [9.72, 2.56, 9.21], [10.43, 10.84, 3.77]], "N": [[6.07, 6.4, 1.37], [6.39, 7.7, 3.92], [1.53, 10.92, 0.32], [10.78, 5.22, 4.07], [1.53, 0.98, 2.9], [2.21, 8.46, 10.24], [5.26, 2.12, 10.34], [9.52, 6.88, 1.92], [9.47, 6.78, 10.21], [7.14, 8.49, 5.97]], "O": [[3.87, 10.88, 1.67], [4.03, 7.54, 2.76], [1.6, 4.05, 7.64], [4.35, 5.12, 4.99], [4.86, 7.63, 6.02], [6.93, 6.42, 8.14], [1.35, 1.99, 9.34], [5.18, 1.22, 5.87], [2.34, 8.22, 4.69], [5.31, 10.25, 10.42], [3.23, 3.66, 9.61], [9.04, 7.03, 4.63], [5.89, 9.1, 1.72], [4.47, 4.21, 0.99], [1.89, 6.13, 9.0], [7.21, 3.53, 8.73], [6.43, 9.16, 8.3], [1.84, 8.69, 2.1], [8.85, 8.06, 7.8], [0.5, 9.82, 5.73], [9.06, 0.66, 6.0], [10.58, 6.0, 7.78], [2.01, 6.07, 3.19], [1.69, 3.76, 3.47], [9.1, 0.66, 1.87], [7.53, 2.84, 2.21], [0.99, 6.44, 0.54], [7.22, 5.21, 5.84], [3.16, 1.88, 7.46], [5.24, 4.54, 7.26], [9.81, 3.06, 7.01], [7.95, 2.11, 10.76], [5.75, 5.2, 9.93], [6.5, 0.57, 1.52], [0.15, 1.94, 4.92], [3.65, 6.41, 0.03], [0.15, 8.41, 8.57], [8.68, 2.89, 4.67], [3.03, 10.63, 5.86], [10.91, 4.28, 9.78], [7.97, 9.83, 10.34], [8.61, 9.46, 3.73], [6.92, 0.75, 8.73], [8.24, 5.02, 3.17], [2.89, 2.19, 4.92], [6.14, 3.56, 4.31], [10.77, 8.8, 0.57], [2.96, 2.26, 0.96], [10.33, 0.42, 9.41], [1.63, 10.49, 8.57], [2.36, 8.45, 7.23]], "Si": [[1.4, 9.24, 0.62], [5.6, 7.63, 2.42], [7.95, 8.22, 4.47], [1.7, 8.89, 8.67], [0.7, 5.03, 8.64], [2.5, 7.63, 3.17], [7.23, 7.92, 7.57], [5.01, 5.65, 0.37], [2.2, 6.77, 10.48], [3.61, 1.21, 6.03], [6.3, 4.92, 8.44], [1.5, 2.19, 4.01], [5.32, 10.49, 1.08], [2.46, 0.81, 1.53], [2.03, 9.37, 5.83], [7.84, 1.47, 1.37], [6.68, 2.16, 9.63], [0.93, 0.48, 9.74], [6.69, 10.21, 9.54], [7.65, 3.59, 3.65], [2.4, 2.86, 8.46], [4.02, 2.98, 10.89], [5.76, 4.65, 5.6], [9.55, 6.08, 3.37], [10.43, 7.15, 0.57], [9.67, 2.13, 5.73], [9.94, 7.26, 8.72]]}}, "density": {"method": "The volume that VASP's r²SCAN+rVV10 gave after the learned potential's quench.", "known_error": "It was 4% from the measured density (root mean square) in 45 oxide glasses and dense films.", "g_per_cm3": 2.65}, "thermal_conductivity": {"method": "Calculated by the harmonic theory of Allen and Feldman, in r²SCAN+rVV10 without spin, by our plane-wave PAW DFT code. That relaxed the cell's atoms again at its volume, to 0.003 eV/Å, and found its force constants by perturbation theory, at 500 eV and Γ. They were interpolated to 4×4×4 wavevectors, with the long-ranged forces of the Born charges. A mode's diffusivity sums its couplings to the others by the heat flux, and we gave that sum's delta function a Gaussian's standard deviation of 1.5 meV, which is four spacings of the lower half of the modes. The modes have Bose–Einstein statistics, and the structure is frozen at every temperature. Anharmonicity, the long free paths of sound waves, any electrons' heat and a film's interfaces are left out.", "known_error": "It usually reads low, and it failed its check on films. For about 55 bulk oxide glasses at room temperature, it gave a median 0.8 of the measured value, and 0.65 to 1.1 for eight in ten. About a quarter of those were measured as diffusivities, which we multiplied by our own heat capacities. For 19 oxide and nitride films the median was 0.8 too, but that range was 0.5 to 1.6, and it predicted the changes between one laboratory's films no better than assuming none. In–Zn and In–Ga–Zn oxides read 0.45 to 0.75, and no oxide of Hf or Zr could be checked. Other temperatures are nearly unchecked, and the cold values can be much lower still, as Si₃N₄'s was at 100 K.", "at_300_k_w_per_m_k": 0.982, "along_x_y_and_z_at_300_k_w_per_m_k": [0.798, 1.15, 0.996], "by_temperature_w_per_m_k": {"100 K": 0.481, "150 K": 0.677, "200 K": 0.813, "250 K": 0.91, "300 K": 0.982, "400 K": 1.08, "500 K": 1.14, "600 K": 1.17}}, "dielectric_response": {"method": "Perturbation theory in r²SCAN+rVV10 by our DFT code, on a shifted 2×2×2 mesh, with the ions' part from the harmonic modes at Γ. One soft mode can dominate that part in a cell.", "known_error": "These weren't themselves checked against measurements. In 356 oxide cells both constants were a median 2% above those of a method in VASP, whose static constant erred by about 25% against measured oxides. That one was 1.6 to 1.8 times too high for five of nine films with much La or Zr, and only 0.4 to 0.6 of the four highest measured constants, those of Nb₂O₅, SrTa₂O₆, LaLuO₃ and a bismuth borate.", "electronic_dielectric_constant": 2.7, "static_dielectric_constant": 7.32, "mean_born_charges_e": {"B": 2.06, "Ca": 2.38, "N": -2.08, "O": -1.8, "Si": 3.23}}, "run_times": ["r²SCAN+rVV10 relaxation, perturbation theory with a field and Allen–Feldman sums in our DFT code (99 atoms): 419 s on 16 vCPUs (AMD EPYC)."]}